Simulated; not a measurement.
{"formula": "Mn3Rh2Se8", "space_group": "C2/m", "property": "effective masses", "method": {"name": "r²SCAN without spin–orbit coupling or phonons, as the bare bands' conductivity masses, averaged over each edge's carriers at 300 K", "program": "The DFT code and BoltzTraP2 26.3.1", "known_error": "We have no test on magnets, whose masses depend strongly on the functional."}, "notes": ["A carrier's mass is the harmonic mean over directions.", "The distance to the next band is the least at one k-point, among the states within 0.1 eV of the edge.", "The moments are held in their order, which a real crystal may have lost at 300 K. Another order, even of nearly the same energy, can halve or double a heavy mass.", "The remaining notes are on the crystal's structure and ground state.", "r²SCAN can choose the wrong magnetic order, or give one to a crystal that really has none."], "caution": "Some of these results are doubtful; see the notes after them.", "structure": {"cell": {"a": 12.614, "b": 7.272, "c": 6.535, "beta": 109.35}, "sites": [["Mn", "2a", 0, 0, 0], ["Mn", "4h", 0, 0.2515, 0.5], ["Rh", "4i", 0.2512, 0, 0.5118], ["Se", "4i", 0.118, 0, 0.728], ["Se", "4i", 0.3775, 0, 0.2857], ["Se", "8j", 0.1284, 0.2403, 0.2819]], "relaxed_in": "r²SCAN", "starting_structure": "a calculated one from the Alexandria database"}, "values": {"electron_mass_mₑ": 0.69, "electron_masses_by_direction_mₑ": {"along b": 0.54, "along c": 0.56, "normal to the bc plane": 1.4}, "electron_density_of_states_mass_mₑ": 0.92, "effective_density_of_conduction_states_at_300_K_per_cm3": 2.2e+19, "distance_to_the_next_conduction_band_of_its_spin_eV": 0.08, "hole_mass_mₑ": 1.0, "hole_masses_by_direction_mₑ": {"at 9° from the normal to the ab plane": 0.64, "at 9° from a": 1.4, "along b": 1.7}, "hole_density_of_states_mass_mₑ": 1.0, "effective_density_of_valence_states_at_300_K_per_cm3": 2.6e+19, "distance_to_the_next_valence_band_of_its_spin_eV": 0.1}, "ground_state": {"method": "r²SCAN", "program": "dft", "energy_above_hull_meV_per_atom": 73, "magnetic_order": "antiferromagnetic"}, "notes_on_the_results": {"notes": ["HSE06 puts a band edge in another valley, so the masses may differ from these.", "The real crystal may be a metal, without these band edges.", "The magnetic cell is twice as large as the crystal's primitive cell. That folds the bands, so the next band can be the same one, brought from another wavevector.", "The remaining notes are on the crystal's structure and ground state.", "Without a U, the gap in r²SCAN of a compound with moments on an open d shell can be several times too narrow."]}, "run_times": {"this_property": ["r²SCAN single point with band energies, 6 runs (26 atoms, 168 k-points, spin-polarised): from 68 s (bands at 36 k-points) to 5.4 min (bands at 320 k-points) on 16 vCPUs (AMD EPYC), summing to 19 min.", "BoltzTraP2, band interpolation and Boltzmann transport (26 atoms, 18 bands, 557 irreducible k-points): 19 s on 4 vCPUs (AMD EPYC).", "Together these used 5.0 vCPU-hours."]}}